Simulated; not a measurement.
{"formula": "SrRh2SiAs", "space_group": "I4mm", "property": "plasma frequency and Fermi velocity", "method": {"name": "r²SCAN", "program": "The DFT code and BoltzTraP2 26.3.1", "known_error": "In our tests on 28 metals, its plasma frequencies missed the measured ones by 13% in the median and were mostly too high, most of all in the magnets Fe and FeSn, at 1.7 and 2.6 times the measured."}, "notes": ["BoltzTraP2 interpolated the bands from 210 irreducible k-points. The sums over the Fermi surface are at 300 K, without spin–orbit coupling. The plasma frequency is Drude's, unscreened. All electrons are taken to have one mean free path λ, which isn't calculated. Correlations that make electrons heavier are left out."], "structure": {"cell": {"a": 4.137, "c": 10.796}, "sites": [["Sr", "2a", 0, 0, 0], ["Rh", "4b", 0, 0.5, 0.2465], ["Si", "2a", 0, 0, 0.6414], ["As", "2a", 0, 0, 0.3754]], "relaxed_in": "r²SCAN", "starting_structure": "a calculated one from the Open Quantum Materials Database"}, "values": {"plasma_frequency_eV": 3.4, "rms_fermi_velocity_1e5_m_per_s": 3.88, "resistivity_times_mean_free_path_1e-16_ohm_m2": 17.7, "lowest_plasma_frequency_eV": 3.33, "highest_plasma_frequency_eV": 3.52, "resistivity_times_mean_free_path_along_best_axis_1e-16_ohm_m2": 17.1, "resistivity_times_mean_free_path_along_worst_axis_1e-16_ohm_m2": 19.0}, "ground_state": {"method": "r²SCAN", "program": "dft", "energy_above_hull_meV_per_atom": 50, "magnetic_order": "none"}, "notes_on_the_results": {"notes": ["The plasma frequency is 3.33 eV in the ab plane and 3.52 along c, with a root mean square of 3.40. On their own k-mesh, these sums have 0.54 states per eV and atom at the Fermi level.", "The resistivity times λ is 17.1 × 10⁻¹⁶ Ω m² in the ab plane and 19.0 along c, with a harmonic mean of 17.7."]}, "run_times": {"this_property": ["r²SCAN single point with band energies, 3 runs (5 atoms, 512 k-points): from 15 s (bands at 89 k-points) to 34 s (bands at 320 k-points) on 4 vCPUs (AMD EPYC), summing to 68 s.", "BoltzTraP2, band interpolation and Boltzmann transport, 2 runs (5 atoms, 4 bands): 6 s (89 irreducible k-points) and 6 s (210 irreducible k-points) on 4 vCPUs (AMD EPYC).", "Together these used 5.3 vCPU-minutes."]}}